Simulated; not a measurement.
{"film": "amorphous In–Ga–Zn oxide (In:Ga:Zn = 1:4:1)", "defect": "two H in an oxygen vacancy", "method": "Plane-wave PAW DFT in VASP 6.6.1, with the potentials In_d, Ga_d_GW, Zn, O and H, at 450 eV, in a periodic amorphous cell of about 72 metal atoms, made self-consistent at the one k-point (¼, ¼, ¼). Each run begins with a rough one in PBEsol, which in a charged cell gives a BRMIX warning, as it starts from neutral atoms. Every run is a single point at a structure that r²SCAN relaxed in our DFT code, in a cell that a learned potential had quenched. A defect's structure is a minimum from a search about one site. It needn't be the lowest there, nor its charge the stable one. The cell has one defect for about 100 O, and a uniform background cancels any charge. Its O are matched to the perfect film's by the least movement, which also names any vacant site, and a distance from the defect is from the nearest of that site and its H. r²SCAN and LAK are meta-GGAs, and HSE06 is a screened hybrid. A shift is a core electron's binding energy, as XPS sees it, less its element's mean in the perfect cell. An initial-state shift has no hole, and is that of the depth of r²SCAN's 1s level, for the metals too. A shift with the hole comes from the cost in total energy of taking an electron from one atom's O 1s, In 3d, Ga 2p or Zn 2p shell and out of the cell, while the valence electrons relax, without spin, and the atoms and the other core electrons are held. That cost less the 1s level's depth is set against its mean over eight O, or two atoms of that metal, drawn at random from the perfect cell, and the difference is added to the initial-state shift. A defect's cell is aligned with the perfect one on the levels of the half of the atoms that lie furthest from the defect. The atoms described are any hydroxyl's O, the nearest metal to any H on metal and, where electrons are trapped, the nearby metal or pair of metals whose spheres gain most s electrons in r²SCAN. Beside an H, those must also match the metals that hold the electrons in our DFT code. If that leaves no O or no metal, the most changed one is added, which is that within 4 Å whose 1s level the defect moves most, up or down. In, Ga and Zn count as bonded to O within 2.65, 2.35 and 2.5 Å, and to H within 2.45, 2.2 and 2.25, and H to O within 1.3.", "film's_making": "The film is modelled by 8 cubic, periodic and stoichiometric cells of 174 atoms, with no surface and no hydrogen of their own. A learned potential cooled each from a melt, at 10 K/ps from 1,900 to 700 K, at no pressure. r²SCAN relaxed the cells to zero pressure, though a cube keeps a shear stress of about 1 GPa, and aged them: it put a vacancy (neutral, and +2) or a proton at each O, or a hydride beside each metal atom, relaxed, undid that and relaxed again, and kept any form that was over 0.04 eV lower with no O–O or metal–metal bond. A wider search can still find lower ones. A sputtered or ALD film isn't made so, and its structure may differ.", "known_errors": "An initial-state shift can have the wrong sign beside a defect: in our first 450 or so defects, r²SCAN's hole added 0.4 to 1.0 eV at a hydroxyl, and took 0.3 to 1.0 eV from a metal with trapped electrons, 0.2 ± 0.1 from a hydride's metal and 0.1 ± 0.2 from an O beside a vacancy. Beside a charged defect that was alone, with no free carriers, the shifts would be roughly 0.2 eV higher for each positive charge and lower for each negative one, which can be 100% of them, and that isn't added. The few drawn atoms leave the zero of the shifts with a hole unsure by about 0.04 eV, or 8% of a shift of 0.5 eV. In five defects' cells, a cutoff of 600 eV or four k-points moved r²SCAN's shifts by at most 0.01 eV, or 2% of their mean size. Between gases, such shifts were within about 5% of those of PySCF with all electrons, though each metal had only two or three gases. No larger cell was tried, and no second code has repeated a film.", "lab_check": "Against hydroxyls' measured O 1s shifts in eight crystalline hydroxides and oxyhydroxides, r²SCAN's were 14% (0.16 eV) off on average, mostly too small, which passes our bar of 25%. LAK's and HSE06's were 12% off. In amorphous InGaZnO₄, ZnGa₂O₄ and ZnAl₂O₄, seven separations of O 1s from a metal's line, less the same in that metal's own oxide, were 92% (0.23 eV) off in r²SCAN, which misses that bar, though the sources themselves scatter by 0.1 to 0.3 eV. The shifts of metal–metal bonds in GaSe and InSe had the right sign and were 33% too small, but are too few for a test. No shift at a vacancy or a hydride was checked.", "series": "XPS shifts: pairs of H in oxygen vacancies in amorphous In–Ga–Zn oxide (In:Ga:Zn = 1:4:1)", "cell": {"name": "cell 7, site 161", "atoms_with_no_defect": "In12 Ga48 Zn12 O102", "side_Å": 12.89, "film's_density_g/cm³": 5.53}, "charge": "0", "hydrogen_is": "two H on metals", "metals_about_the_vacant_site_in_the_perfect_film": "InGaZn2", "atoms_within_4_Å_of_the_defect_or_described_below,_by_their_numbers_in_this_cell,_xyz_in_Å": "the vacant site: -0.34 -1.74 2.39; H 173: 0.00 0.00 0.00; H 174: -0.18 -1.21 2.08; Zn 71: -1.78 -0.77 1.64; Zn 62: 0.37 0.01 3.17; In 3: -0.40 -1.21 -1.32; Ga 53: 0.11 1.76 0.54; O 152: 0.53 -3.36 3.41; In 10: 1.02 -3.12 1.40; Ga 35: -1.22 -3.22 3.94; O 110: 1.90 1.33 0.06; O 102: -2.54 -1.90 3.16; O 120: -1.37 2.07 -0.51; O 94: -1.93 -1.80 -0.03; O 141: -0.57 1.47 2.27; Ga 20: 2.72 0.05 1.11; O 85: 2.65 -1.75 1.36; O 139: 1.06 -2.71 -0.69; O 124: 0.38 -0.43 5.00; O 101: 2.24 0.56 2.85; O 106: -1.84 -0.05 -2.49; O 80: 0.80 -0.58 -2.98; O 119: -2.24 -4.32 2.61; In 6: -3.06 0.79 -0.95; O 90: -3.14 0.46 1.08; O 162: -0.32 -4.52 0.48; O 136: -1.80 -2.21 5.53; Ga 23: -3.67 -3.18 2.33; O 99: 0.79 3.57 0.43; O 81: 3.35 -1.09 -1.28; O 93: 2.80 -2.05 4.43; Zn 65: 2.66 0.09 -2.70; In 2: -0.51 1.12 -3.62; Ga 33: -3.38 -1.08 4.69; Ga 50: 2.55 -3.85 3.93", "about_this_form": ["The film doesn't go back once this defect is undone, so its changes include a lasting rearrangement."], "atoms": [{"line": "O 1s of atom 102", "is": "the most changed O within 4 Å", "neighbours_(and_how_many_O_each_metal_has)": "Ga at 1.91 Å (4 O), Ga at 1.92 Å (5 O), Ga at 2.02 Å (5 O), Zn at 2.04 Å (3 O)", "from_the_defect_Å": 2.34, "in_the_perfect_film": "Ga at 1.85 Å (5 O), Ga at 1.86 Å (4 O), Zn at 2.05 Å (5 O), Ga at 2.07 Å (6 O)", "moved_from_there_Å": 0.3, "initial-state_shift_in_r²SCAN_eV": 0.95, "of_which_the_change_from_the_perfect_film_eV": 0.55, "shift_with_the_hole_eV": {"r²SCAN": 0.89, "LAK": 0.88, "HSE06": 0.92}}, {"line": "In 3d of atom 3", "is": "the nearest metal to an H on metal", "neighbours": "O at 2.09, 2.15, 2.19, 2.19 and 2.30 Å; H at 1.83 Å; nearest metal Ga at 3.00 Å", "from_the_defect_Å": 1.83, "in_the_perfect_film": "O at 2.06, 2.12, 2.14, 2.20, 2.23 and 2.45 Å; nearest metal Ga at 3.04 Å", "moved_from_there_Å": 0.18, "initial-state_shift_in_r²SCAN_eV": 0.11, "of_which_the_change_from_the_perfect_film_eV": -0.19, "shift_with_the_hole_eV": {"r²SCAN": 0.04, "LAK": 0.02, "HSE06": 0.02}}, {"line": "Zn 2p of atom 71", "is": "the nearest metal to an H on metal", "neighbours": "O at 1.91, 1.96 and 2.04 Å; H at 1.72 Å; nearest metal Zn at 2.76 Å", "from_the_defect_Å": 1.72, "in_the_perfect_film": "O at 1.91, 1.98, 1.98, 2.05 and 2.50 Å; nearest metal Zn at 2.86 Å", "moved_from_there_Å": 0.23, "initial-state_shift_in_r²SCAN_eV": 0.86, "of_which_the_change_from_the_perfect_film_eV": 0.58, "shift_with_the_hole_eV": {"r²SCAN": 0.55, "LAK": 0.55, "HSE06": 0.54}}], "other_atoms_within_4_Å": {"columns": "the atom (and its neighbours), its distance from the defect in Å, its initial-state shift in r²SCAN, and the change in that from the perfect film, in eV", "rows": ["Zn 62 (3 O and 1 H, was 4 O) 1.73 0.72 0.74", "Ga 53 (4 O and 1 H, was 4 O) 1.84 0.15 0.07", "O 152 (InGa2, was InGa3) 2.10 0.15 0.22", "In 10 (5 O and 1 H, was 6 O) 2.17 0.36 0.22", "Ga 35 (5 O, was 6 O) 2.31 0.54 0.20", "O 110 (Ga3, was InGa2) 2.32 0.47 -0.11", "O 120 (InGa2) 2.53 -0.12 -0.14", "O 94 (InGaZn) 2.64 -0.25 -0.28", "O 141 (Ga2Zn, was Ga2Zn2) 2.71 0.25 -0.17", "Ga 20 (4 O) 2.94 -0.03 0.00", "O 85 (InGaZn) 2.97 -0.20 0.15", "O 139 (In2Ga2) 2.99 0.47 0.08", "O 124 (GaZn2, was Ga2Zn2) 3.01 -0.19 0.05", "O 101 (Ga2Zn) 3.09 0.14 0.04", "O 106 (In3Ga) 3.10 0.06 0.12", "O 80 (In2GaZn) 3.14 0.45 -0.07", "O 119 (Ga3) 3.21 0.41 0.24", "In 6 (5 O) 3.30 -0.23 0.10", "O 90 (InGaZn) 3.35 -0.21 0.18", "O 162 (InGa2) 3.37 0.13 0.01", "O 136 (Ga3Zn) 3.49 0.55 0.22", "Ga 23 (4 O) 3.63 0.24 0.28", "O 99 (Ga3) 3.68 -0.19 -0.47", "O 81 (Ga2Zn) 3.75 -0.08 -0.10", "O 93 (Ga3) 3.76 0.44 0.10", "Zn 65 (4 O) 3.79 -0.15 -0.08", "In 2 (5 O) 3.82 -0.41 0.03", "Ga 33 (5 O) 3.87 0.10 0.24", "Ga 50 (5 O) 3.89 0.36 0.23"]}, "initial-state_shifts_in_r²SCAN_of_the_cell's_101_O": {"mean_change_from_the_perfect_film_of_the_19_within_4_Å_eV": 0.03, "greatest_eV": {"here": 1.2, "at_the_same_sites_in_the_perfect_film": 1.22}, "number_over_+0.8_eV": {"here": 3, "at_the_same_sites_in_the_perfect_film": 3}}, "mean_seconds_for_one_hole_on_16_vCPUs,_with_the_last_two_starting_from_r²SCAN's_orbitals": {"the start in PBEsol": 237, "r²SCAN": 354, "LAK": 372, "HSE06": 2462}, "run_times": ["r²SCAN ground state, with core levels and field gradients, in VASP, 2 runs (174 to 175 atoms): 716 to 881 s each on 16 vCPUs (AMD EPYC, Intel Xeon).", "single points with a core hole in r²SCAN, then LAK, then HSE06, in VASP, 3 runs (175 atoms): 3,177 to 3,841 s each on 16 vCPUs (AMD EPYC, Intel Xeon).", "LAK ground state, with core levels and field gradients, in VASP (175 atoms): 701 s on 16 vCPUs (AMD EPYC).", "HSE06 ground state, with core levels and field gradients, in VASP (175 atoms): 3,083 s on 16 vCPUs (Intel Xeon)."]}